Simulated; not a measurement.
{"series": "Loss of tBu from Bi(tBu)Z2 as a radical, in the gas", "what_changes": "the ligand Z, which stays", "about": "These values are gathered from the members' own records, and the series may have further members that aren't given here. A pair of members is compared in the methods that have both. The methods disagree on it if two put it in opposite orders, each by more than any stated margin, and it's otherwise too close to tell if one is within that margin. Signs are counted likewise. A percentage is null where the mean size is within the margin. Agreement between methods doesn't show that they're right.", "quantities": [{"quantity": "the reaction's enthalpy at 298 K, in kJ/mol", "methods_and_checks": ["Single points, in Gaussian bases, on PBE0-D3(BJ) structures, with shared vibrational and spin–orbit terms. CCSD(T) is in a triple-zeta basis, with MP2's correction to quadruple zeta. A member may never have been made. The check that follows covers only the members that are marked as within it. On 36 measured main-group bond enthalpies (nearly all to H, halogens or alkyls, and none of them to Ga or In), ωB97M-V is off by a mean of 10 kJ/mol (3.1%), and passes the marks that were set beforehand."], "members": [{"member": "BiH2(tBu) (Z = H)", "ωB97M-V": 169.7, "PBE0-D3(BJ)": 163.0, "r²SCAN-D4": 147.8, "ωB97M(2)": 182.2, "CCSD(T)": 182.7}, {"member": "BiMe2(tBu) (Z = Me)", "ωB97M-V": 179.7, "PBE0-D3(BJ)": 171.0, "r²SCAN-D4": 155.8, "ωB97M(2)": 192.0, "CCSD(T)": 192.7}, {"member": "Bi(tBu)3 (Z = tBu, tert-butyl)", "ωB97M-V": 166.7, "PBE0-D3(BJ)": 156.3, "r²SCAN-D4": 139.7, "ωB97M(2)": 177.3, "CCSD(T)": 177.9}, {"member": "Bi(tBu)Cl2 (Z = Cl)", "ωB97M-V": 185.7, "PBE0-D3(BJ)": 178.8, "r²SCAN-D4": 164.0, "ωB97M(2)": 199.5, "CCSD(T)": 200.6}], "agreement": {"margin": 4.0, "all methods": {"on_each_member's_sign": {"agree": 4, "disagree": 0}, "on_each_pair's_order": {"agree": 5, "disagree": 0, "too_close_to_tell": 1}}, "PBE0-D3(BJ) against ωB97M-V": {"on_each_member's_sign": {"agree": 4, "disagree": 0}, "on_each_pair's_order": {"agree": 5, "disagree": 0, "too_close_to_tell": 1}, "mean_difference": -8.17, "mean_absolute_difference_as_percent_of_the_mean_size": 4.7, "mean_absolute_difference_in_changes_between_members_as_percent_of_their_mean_size": 19.3}, "r²SCAN-D4 against ωB97M-V": {"on_each_member's_sign": {"agree": 4, "disagree": 0}, "on_each_pair's_order": {"agree": 5, "disagree": 0, "too_close_to_tell": 1}, "mean_difference": -23.6, "mean_absolute_difference_as_percent_of_the_mean_size": 13.5, "mean_absolute_difference_in_changes_between_members_as_percent_of_their_mean_size": 26.7}, "ωB97M(2) against ωB97M-V": {"on_each_member's_sign": {"agree": 4, "disagree": 0}, "on_each_pair's_order": {"agree": 5, "disagree": 0, "too_close_to_tell": 1}, "mean_difference": 12.3, "mean_absolute_difference_as_percent_of_the_mean_size": 7.0, "mean_absolute_difference_in_changes_between_members_as_percent_of_their_mean_size": 14.6}, "CCSD(T) against ωB97M-V": {"on_each_member's_sign": {"agree": 4, "disagree": 0}, "on_each_pair's_order": {"agree": 5, "disagree": 0, "too_close_to_tell": 1}, "mean_difference": 13.0, "mean_absolute_difference_as_percent_of_the_mean_size": 7.4, "mean_absolute_difference_in_changes_between_members_as_percent_of_their_mean_size": 16.6}}}, {"quantity": "the length of the bond that breaks, in Å", "methods_and_checks": ["Relaxed in PBE0-D3(BJ), in the DFT code. On 33 measured gas-phase bond lengths, PBE0-D3(BJ) is off by a mean of 0.009 Å (0.5%), and passes the marks that were set beforehand."], "members": [{"member": "BiH2(tBu) (Z = H)", "PBE0-D3(BJ)": 2.294}, {"member": "BiMe2(tBu) (Z = Me)", "PBE0-D3(BJ)": 2.299}, {"member": "Bi(tBu)3 (Z = tBu, tert-butyl)", "PBE0-D3(BJ)": 2.32}, {"member": "Bi(tBu)Cl2 (Z = Cl)", "PBE0-D3(BJ)": 2.282}]}]}